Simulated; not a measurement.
{"property": "hyperfine couplings of a paramagnetic defect, as ESR and ENDOR would see them", "host": "Hf₀.₅Zr₀.₅O₂ in hafnia's polar orthorhombic form, with Hf and Zr in alternate (001) planes", "formula": "HfZrO4", "defect": "Mg on a site of Hf next to a vacancy of O", "symbol": "Mg_Hf–v_O", "charge": 1, "spin_S": "1/2", "lies_on": "site 2 of O's 4 kinds (2 Hf and 1 Zr at a mean 2.11 Å in the crystal)", "method": "Every coupling is calculated by DFT, and not measured, in the plane-wave PAW program VASP 6.6.1 (a patched build), with the tensors as in Szász, Hornos, Marsman and Gali (Phys. Rev. B 88, 075202). Each is under its method's name: the screened hybrid HSE06; DD-PBE0, an unscreened hybrid with a share of 1/ε∞ = 0.205 of exact exchange (with ε∞ from r²SCAN in our DFT code); the meta-GGA r²SCAN; or the GGA PBEsol. With less exact exchange a trapped carrier tends to spread further. The cell has 144 sites, on r²SCAN's lattice from our DFT code, with the Γ point alone, a cutoff of 405 eV and the PAW files Hf_sv, Mg_pv, O and Zr_sv_GW. The starting structure and the spin came from an earlier search over sites, shapes and spins, in r²SCAN and HSE06 in our DFT code. HSE06 relaxed it at that spin, aiming at forces under 0.05 eV/Å. Each method was then made self-consistent at that one structure and spin, from HSE06's orbitals. The contact term includes VASP's perturbative term for the core's polarisation at O, which VASP finds with a GGA's potential in every method. It leaves out the frozen core's polarisation at Hf, Mg and Zr. No quadrupole coupling is given for Hf, as the field gradient there depends too much on the PAW file or on spin–orbit coupling. The calculation is scalar-relativistic, with no spin–orbit coupling, and so has no g shift and no orbital term. It has no vibrations either. Nuclear spins, moments and abundances are from EasySpin's table, after Stone (IAEA INDC(NDS)-0658 and 0650).", "lab_check": "For nuclei other than transition-metal guests' own, the method passed its check against 73 measured couplings of 45 centres: HSE06's median error in a coupling's size was 7%, with 65 within 30%. DD-PBE0's was 7%, r²SCAN's 10% and PBEsol's 19%. HSE06's median error in 16 measured quadrupole couplings' sizes was 8%, and 58 of 71 centres had the point group of their source's model. Signs weren't checked, and many of the measured values were read from abstracts or from others' tables. Another 8 measured centres have no finished calculation.", "known_error": "In tests in HSE06 on a few centres, the largest coupling of the atom with the most spin changed by up to 7% in a cell twice as large (5 centres, in SiC, AlN, Si₃N₄ and HfO₂), by up to 3% with a higher cutoff and finer grids (9 centres), and by under 1% when relaxed further (10). In the first two of those tests, weaker couplings changed by up to 11% and 6%. All of those were at the Γ point. For five more centres in smaller cells of InGaZnO₄, In₂O₃ and ZnO, three of them at a mean-value point, the higher cutoff and finer grids changed none by over 4%. In narrower gaps the spin reaches further, and the errors are larger: for Se⁺ in Si, in PBEsol, 512 sites on a mesh changed the nearest Si's coupling by about 20%, and a weaker one by over a factor of two. Each PAW file was tested on a few small radicals or free ions, against all-electron X2C in PySCF in the same functional, with the coupling's operator by our own code. Each isotope below has VASP's error in a for the worst test with s-like spin, and for the worst with pure p or d spin, whose a comes from polarisation alone, where there was such a test. Those errors are percentages of the all-electron HSE06 value, and a positive one lies on the side away from zero. With p or d spin, much of r²SCAN's and PBEsol's difference from HSE06 in a is this error in the core's treatment, so b and the atoms' spins compare the functionals more fairly. The field gradients weren't tested in that way. Quadrupole couplings of B, Zn, Ga, Ge and In may be somewhat off. Searching 61 defects again, with three times the random moves, found a lower state at 7 of their 183 stable charges (4%).", "definitions": "Couplings are for H = S·A·I, with the state's whole spin S, and include the sign of the isotope's magnetic moment. The isotropic part a is the contact term. The axial part b is half of the dipolar principal value of largest size, so an axial tensor has a + 2b along its axis and a − b across it. At g = 2, 28.0 MHz splits a line by 1 mT. Vzz is the electric field gradient's principal value of largest size, and η is |Vxx − Vyy|/|Vzz|. In the methods other than HSE06, b and Vzz are from the principal values whose axes lie nearest to HSE06's. An atom's spin is the net spin, in electrons, of all the space that is nearer to it than to any other atom, so a vacancy's is shared among its neighbours. The parts by angular momentum are those within its PAW sphere, which misses much of a diffuse orbital and can take in some of a neighbour's. Places are in Å from the defect's middle. They and the axes are in the Cartesian frame of the primitive cell below. A small v is a vacancy.", "notes": ["In the search this charge was never the lowest, at any Fermi level in the gap, so it would be seen only out of equilibrium, as after light or irradiation.", "A small a of Zr is rough, and wasn't used in finding the point group. The couplings were calculated with VASP's fine grid doubled. "], "structure_in_HSE06": {"in_words": "One Mg lies 0.31 Å from a 7-fold site of Hf, with 6 O at 2.06 to 2.31 Å. A 3-fold site of O is empty, 2.34 Å from the Mg.", "atoms_as_element_x_y_z_spin": ["Mg 0.52 -0.98 0.39 0.00", "O 1.51 -2.17 -0.95 0.00", "O 1.68 -2.10 1.66 0.00", "O -0.97 -1.71 1.61 0.02", "O 1.86 0.40 -0.48 0.01", "O -1.20 2.99 -0.90 0.00", "O 0.93 0.35 2.11 0.83", "O -1.21 -1.69 -0.97 0.00", "Zr 0.14 2.06 -2.37 0.00", "Hf -2.45 2.05 0.44 0.00", "O -3.04 0.33 -0.42 0.00", "O -1.62 0.97 2.02 0.03", "O -1.66 0.99 -2.91 0.00", "O 1.38 3.01 -0.97 0.00"]}, "spin_on_all_atoms_by_element": {"HSE06": {"Hf": 0.0, "Mg": 0.0, "O": 1.03, "Zr": -0.03}, "DD-PBE0": {"Hf": 0.0, "Mg": 0.0, "O": 1.03, "Zr": -0.03}, "r²SCAN": {"Hf": -0.01, "Mg": 0.0, "O": 1.04, "Zr": -0.03}, "PBEsol": {"Hf": -0.01, "Mg": 0.0, "O": 1.03, "Zr": -0.02}}, "isotopes": {"²⁵Mg": {"I": "5/2", "γ/2π_MHz/T": -2.608, "Q_barn": 0.199, "natural_abundance_percent": 10.0, "tests_on_radicals": {"with s-like spin": {"all_electron_a_in_HSE06_MHz": -177, "VASP's_error_percent": {"HSE06": 0, "r²SCAN": -6, "PBEsol": 0}}, "VASP's_error_in_b_in_HSE06_percent": 1}}, "¹⁷O": {"I": "5/2", "γ/2π_MHz/T": -5.774, "Q_barn": -0.0256, "natural_abundance_percent": 0.038, "tests_on_radicals": {"with s-like spin": {"all_electron_a_in_HSE06_MHz": -275, "VASP's_error_percent": {"HSE06": 3, "r²SCAN": 15, "PBEsol": 6}}, "with pure p spin": {"all_electron_a_in_HSE06_MHz": -58.8, "VASP's_error_percent": {"HSE06": 5, "r²SCAN": 69, "PBEsol": 19}}, "VASP's_error_in_b_in_HSE06_percent": 2}}, "⁹¹Zr": {"I": "5/2", "γ/2π_MHz/T": -3.975, "Q_barn": -0.176, "natural_abundance_percent": 11.22, "tests_on_radicals": {"with pure d spin": {"all_electron_a_in_HSE06_MHz": 241, "VASP's_error_percent": {"HSE06": 16, "r²SCAN": 58}}, "with s-like spin": {"all_electron_a_in_HSE06_MHz": -255, "VASP's_error_percent": {"HSE06": -12, "r²SCAN": -9, "PBEsol": -10}}, "VASP's_error_in_b_in_HSE06_percent": 0}}, "¹⁷⁷Hf": {"I": "7/2", "γ/2π_MHz/T": 1.728, "Q_barn": 3.37, "natural_abundance_percent": 18.6, "tests_on_radicals": {"with pure d spin": "none", "with s-like spin": {"all_electron_a_in_HSE06_MHz": 511, "VASP's_error_percent": {"HSE06": 10, "r²SCAN": 10, "PBEsol": 12}}, "VASP's_error_in_b_in_HSE06_percent": -7}}}, "about_the_shells": "No symmetry was imposed on the runs. The approximate point group has those of the crystal's operations that keep the nearby atoms within 0.07 Å (0.2 Å in a flexible network, if its bonds match), and the main spins and their couplings within 15%, in HSE06 or on a mesh if one was run. Spins and tensors are averaged over it, since the supercell and its k-point often have less symmetry than the defect. Where they split like nuclei by more than that, the group found is too low. A shell is the nuclei of one element that lie about as far from the defect's middle and whose principal values match within about 5% of the largest, by symmetry or by chance. Its values are their mean, and its place, neighbours and axis are those of one of them. Only the defect's own atoms, those with the most spin and the most strongly coupled are given, and none that lies nearly as close to the defect's image in the next cell. The values are for one frozen structure, whose spin can be gathered on fewer atoms than ESR finds. A real centre that hops or tunnels between like distortions shows their average, and one on another of the host's sites may differ.", "approximate_point_group": "C1", "shells": [{"nucleus": "²⁵Mg", "count": 1, "role": "the defect's own", "place_Å": "0.52 -0.98 0.39", "from_the_nearest_atom_with_the_most_spin_Å": 2.21, "neighbours": "6 O at 2.06 to 2.31 Å", "spin_on_each_atom": {"HSE06": -0.003, "DD-PBE0": -0.003, "r²SCAN": -0.004, "PBEsol": -0.003}, "spin_in_its_sphere_in_HSE06": {"s": -0.001, "p": -0.001}, "isotropic_a_MHz": {"HSE06": 1.71, "DD-PBE0": 1.69, "r²SCAN": 1.67, "PBEsol": 1.68}, "axial_b_MHz": {"HSE06": -0.28, "DD-PBE0": -0.28, "r²SCAN": -0.24, "PBEsol": -0.22}, "principal_values_in_HSE06_MHz": [2.01, 1.96, 1.14], "axis_of_b_in_HSE06": "0.22 0.57 0.79", "quadrupole_coupling_eQVzz/h_MHz": {"HSE06": -9.44, "DD-PBE0": -9.32, "r²SCAN": -9.11, "PBEsol": -8.36}, "η_in_HSE06": 0.53}, {"nucleus": "¹⁷O", "count": 1, "role": "the one with the most spin in HSE06", "place_Å": "0.93 0.35 2.11", "neighbours": "2 Zr at 2.15 to 2.26 Å and 1 Mg at 2.21 Å", "spin_on_each_atom": {"HSE06": 0.833, "DD-PBE0": 0.81, "r²SCAN": 0.755, "PBEsol": 0.606}, "spin_in_its_sphere_in_HSE06": {"s": 0.012, "p": 0.671}, "isotropic_a_MHz": {"HSE06": -46.3, "DD-PBE0": -42.4, "r²SCAN": -91.2, "PBEsol": -23.9}, "core's_part_of_a_in_HSE06_MHz": 106, "axial_b_MHz": {"HSE06": -124, "DD-PBE0": -122, "r²SCAN": -114, "PBEsol": -89.7}, "principal_values_in_HSE06_MHz": [-295, 78.8, 77.2], "axis_of_b_in_HSE06": "0.78 0.55 -0.30", "quadrupole_coupling_eQVzz/h_MHz": {"HSE06": -14.2, "DD-PBE0": -13.8, "r²SCAN": -12.7, "PBEsol": -9.47}, "η_in_HSE06": 0.08}, {"nucleus": "¹⁷O", "count": 1, "place_Å": "3.40 0.94 2.08", "from_the_nearest_atom_with_the_most_spin_Å": 2.55, "neighbours": "2 Zr at 2.03 to 2.29 Å and 1 Hf at 2.11 Å", "spin_on_each_atom": {"HSE06": 0.093, "DD-PBE0": 0.102, "r²SCAN": 0.119, "PBEsol": 0.148}, "spin_in_its_sphere_in_HSE06": {"s": 0.003, "p": 0.084}, "isotropic_a_MHz": {"HSE06": -16.0, "DD-PBE0": -15.1, "r²SCAN": -21.2, "PBEsol": -10.4}, "core's_part_of_a_in_HSE06_MHz": 13.7, "axial_b_MHz": {"HSE06": -16.2, "DD-PBE0": -17.6, "r²SCAN": -20.0, "PBEsol": -23.2}, "principal_values_in_HSE06_MHz": [-48.3, 0.39, -0.01], "axis_of_b_in_HSE06": "1.00 -0.02 -0.03", "quadrupole_coupling_eQVzz/h_MHz": {"HSE06": 2.04, "DD-PBE0": 2.03, "r²SCAN": 1.96, "PBEsol": 1.92}, "η_in_HSE06": 0.86}, {"nucleus": "¹⁷O", "count": 1, "place_Å": "-1.62 0.97 2.02", "from_the_nearest_atom_with_the_most_spin_Å": 2.62, "neighbours": "1 Hf at 2.09 Å and 2 Zr at 2.09 to 2.15 Å", "spin_on_each_atom": {"HSE06": 0.028, "DD-PBE0": 0.03, "r²SCAN": 0.038, "PBEsol": 0.05}, "spin_in_its_sphere_in_HSE06": {"s": 0.001, "p": 0.025}, "isotropic_a_MHz": {"HSE06": -5.77, "DD-PBE0": -5.54, "r²SCAN": -7.38, "PBEsol": -4.01}, "core's_part_of_a_in_HSE06_MHz": 4.14, "axial_b_MHz": {"HSE06": -5.3, "DD-PBE0": -5.71, "r²SCAN": -6.77, "PBEsol": -8.1}, "principal_values_in_HSE06_MHz": [-16.4, -0.58, -0.37], "axis_of_b_in_HSE06": "0.91 -0.42 0.02", "quadrupole_coupling_eQVzz/h_MHz": {"HSE06": 1.06, "DD-PBE0": 1.04, "r²SCAN": 1.07, "PBEsol": 1.06}, "η_in_HSE06": 0.5}, {"nucleus": "⁹¹Zr", "count": 1, "place_Å": "-0.03 2.11 2.90", "from_the_nearest_atom_with_the_most_spin_Å": 2.15, "neighbours": "7 O at 2.10 to 2.22 Å", "spin_on_each_atom": {"HSE06": -0.012, "DD-PBE0": -0.012, "r²SCAN": -0.014, "PBEsol": -0.011}, "spin_in_its_sphere_in_HSE06": {"s": -0.003, "p": -0.001, "d": -0.01}, "isotropic_a_MHz": {"HSE06": 12.8, "DD-PBE0": 12.6, "r²SCAN": 12.0, "PBEsol": 9.67}, "axial_b_MHz": {"HSE06": 0.55, "DD-PBE0": 0.52, "r²SCAN": 0.53, "PBEsol": 0.41}, "principal_values_in_HSE06_MHz": [14.0, 12.4, 12.2], "axis_of_b_in_HSE06": "-0.66 0.69 0.29", "quadrupole_coupling_eQVzz/h_MHz": {"HSE06": 13.9, "DD-PBE0": 13.6, "r²SCAN": 13.0, "PBEsol": 11.4}, "η_in_HSE06": 0.28}, {"nucleus": "¹⁷O", "count": 1, "place_Å": "-0.97 -1.71 1.61", "from_the_nearest_atom_with_the_most_spin_Å": 2.84, "neighbours": "1 Mg at 2.06 Å, 2 Zr at 2.10 to 2.23 Å and 1 Hf at 2.21 Å", "spin_on_each_atom": {"HSE06": 0.02, "DD-PBE0": 0.022, "r²SCAN": 0.027, "PBEsol": 0.033}, "spin_in_its_sphere_in_HSE06": {"s": 0.001, "p": 0.018}, "isotropic_a_MHz": {"HSE06": -4.23, "DD-PBE0": -3.97, "r²SCAN": -5.42, "PBEsol": -2.72}, "core's_part_of_a_in_HSE06_MHz": 2.93, "axial_b_MHz": {"HSE06": -3.79, "DD-PBE0": -4.05, "r²SCAN": -4.9, "PBEsol": -5.43}, "principal_values_in_HSE06_MHz": [-11.8, -0.46, -0.41], "axis_of_b_in_HSE06": "0.68 0.70 0.22", "quadrupole_coupling_eQVzz/h_MHz": {"HSE06": 1.12, "DD-PBE0": 1.11, "r²SCAN": 1.12, "PBEsol": 1.04}, "η_in_HSE06": 0.89}, {"nucleus": "¹⁷O", "count": 1, "place_Å": "1.56 2.94 1.58", "from_the_nearest_atom_with_the_most_spin_Å": 2.73, "neighbours": "2 Hf at 2.15 to 2.22 Å and 2 Zr at 2.20 to 2.22 Å", "spin_on_each_atom": {"HSE06": 0.019, "DD-PBE0": 0.019, "r²SCAN": 0.02, "PBEsol": 0.019}, "spin_in_its_sphere_in_HSE06": {"s": 0.001, "p": 0.018}, "isotropic_a_MHz": {"HSE06": -3.01, "DD-PBE0": -2.44, "r²SCAN": -2.78, "PBEsol": -0.04}, "core's_part_of_a_in_HSE06_MHz": 2.9, "axial_b_MHz": {"HSE06": -3.85, "DD-PBE0": -3.89, "r²SCAN": -3.93, "PBEsol": -3.42}, "principal_values_in_HSE06_MHz": [-10.7, 0.84, 0.83], "axis_of_b_in_HSE06": "0.28 0.95 -0.11", "quadrupole_coupling_eQVzz/h_MHz": {"HSE06": -1.62, "DD-PBE0": -1.63, "r²SCAN": -1.65, "PBEsol": -1.55}, "η_in_HSE06": 0.38}, {"nucleus": "¹⁷⁷Hf", "count": 1, "place_Å": "2.94 1.94 0.28", "from_the_nearest_atom_with_the_most_spin_Å": 3.16, "neighbours": "7 O at 2.03 to 2.28 Å", "spin_on_each_atom": {"HSE06": -0.004, "DD-PBE0": -0.004, "r²SCAN": -0.004, "PBEsol": -0.004}, "spin_in_its_sphere_in_HSE06": {"d": -0.003}, "isotropic_a_MHz": {"HSE06": -1.31, "DD-PBE0": -0.95, "r²SCAN": -0.86, "PBEsol": -1.26}, "axial_b_MHz": {"HSE06": 0.12, "DD-PBE0": 0.16, "r²SCAN": 0.24, "PBEsol": 0.44}, "principal_values_in_HSE06_MHz": [-1.43, -1.41, -1.08], "axis_of_b_in_HSE06": "-0.33 -0.21 0.92"}], "agreement_between_methods": {"about": "Each is against HSE06. The overlap is 1 − Σ|s − s′|/Σ(|s| + |s′|) over all atoms, and is 1 where their spins are the same. The counts and the mean are over the shells above that have a principal value of 5 MHz or more in HSE06, and the mean is of the changes' sizes, in the principal value whose axis lies nearest to that of HSE06's largest. DD-PBE0 has nearly HSE06's share of exact exchange in this host, so their agreement is little test.", "DD-PBE0": {"overlap_of_the_atoms'_spins": 0.98, "shells_with_the_same_sign_of_a": "6 of 6", "same_strongest_shell": true, "mean_change_in_the_largest_principal_value_percent": 3}, "r²SCAN": {"overlap_of_the_atoms'_spins": 0.93, "shells_with_the_same_sign_of_a": "6 of 6", "same_strongest_shell": true, "mean_change_in_the_largest_principal_value_percent": 16}, "PBEsol": {"overlap_of_the_atoms'_spins": 0.79, "shells_with_the_same_sign_of_a": "6 of 6", "same_strongest_shell": true, "mean_change_in_the_largest_principal_value_percent": 25}}, "host_crystal": {"space_group": "Pc", "primitive_cell_Å": ["0.0000 5.0511 0.0000", "-0.0077 0.0000 5.0781", "5.2654 0.0000 -0.0080"], "supercell_matrix": [[-2, 1, -1], [1, -2, -1], [-1, -2, 1]], "nearest_image_Å": 12.5}, "run_times": ["a rough start in PBEsol or PBEsol+U, an HSE06 relaxation, and the couplings in HSE06 and then in the three other methods, in VASP (143 atoms): 7,552 s on 16 vCPUs (Intel Xeon)."]}